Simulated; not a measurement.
{"formula": "Pt3Au2In8", "space_group": "Cmmm", "property": "relaxed structure and formation energy", "method": {"name": "r²SCAN", "program": "our DFT code", "known_error": "On alloys and other crystals with few anions or none in our tests, it missed measured formation enthalpies by 0.05 eV per atom and volumes by 1.5% on average. Its competing phases and elements may have used any of our builds. Put on one zero, their energies agreed within 0.13 meV per atom in nine of ten, but about one magnetic run in fifty ended in another state."}, "notes": ["A learned potential took the relaxation's first steps, and DFT finished it. No distortion of lower symmetry was looked for, except any that an order of spins or orbitals brings, so the crystal may be unstable against one.", "The values with spin–orbit coupling rest on a further run, with no atom moved. All the others leave it out. In our tests on six compounds, our DFT code and VASP differed by 0.01 eV per atom on average in the coupling's effect on the formation energy.", "The hull is built from a list of measured and predicted phases of these elements, in the same method. Most of those were relaxed by a learned potential and then loosely by DFT, which in a few left the potential's cell as it was.", "In our tests the cohesive energies of 22 transition metals missed by 0.4 eV per atom on average, and a compound carries its elements' errors in proportion.", "The states at the Fermi level are averaged over about 0.1 eV.", "A label such as Pt1 counts that element's sites, in the structure's order.", "The formation energy is relative to fcc Pt, fcc Au and tetragonal In.", "Our list of phases has no other structure of this formula, so none was compared."], "structure": {"cell": {"a": 9.245, "b": 13.057, "c": 4.607}, "sites": [["Pt", "2a", 0, 0, 0], ["Pt", "4h", 0.2536, 0, 0.5], ["Au", "4i", 0, 0.254, 0], ["In", "4j", 0, 0.1264, 0.5], ["In", "4j", 0, 0.3798, 0.5], ["In", "8p", 0.246, 0.3768, 0]], "relaxed_in": "r²SCAN", "before_relaxation": {"source": "a calculated one from the Alexandria database", "space_group": "Cmmm", "cell": {"a": 9.263, "b": 13.476, "c": 4.611}, "sites": [["Pt", "2a", 0, 0, 0], ["Pt", "4h", 0.2479, 0, 0.5], ["Au", "4i", 0, 0.257, 0], ["In", "4j", 0, 0.1286, 0.5], ["In", "4j", 0, 0.3829, 0.5], ["In", "8p", 0.2479, 0.3767, 0]]}}, "values": {"formation_energy_eV_per_atom": -0.423, "energy_above_hull_meV_per_atom": 84, "cohesive_energy_eV_per_atom": 3.74, "band_gap_eV": 0.0, "states_at_fermi_level_per_eV_per_atom": 0.32, "unenhanced_sommerfeld_coefficient_mJ_per_K2_per_mol_of_atoms": 0.76, "density_g_per_cm3": 11.33, "volume_Å3_per_atom": 21.39, "magnetic_order": "none", "formation_energy_with_spin_orbit_eV_per_atom": -0.411, "band_gap_with_spin_orbit_eV": 0.0, "states_at_fermi_level_with_spin_orbit_per_eV_per_atom": 0.33, "dimensions_of_bonding": 3, "is_polar": false, "nearest_neighbours_Å": {"Pt–In": 2.77, "Au–In": 2.78}, "neighbours": {"Pt1": "8 In (4 at 2.83 and 4 at 2.85 Å), 4 Pt at 3.29 Å and 2 Au at 3.32 Å", "Pt2": "8 In (2 at 2.77, 4 at 2.81 and 2 at 2.87 Å) and 2 Pt at 3.29 Å", "Au": "8 In at 2.78 to 2.90 Å and 1 Pt at 3.32 Å", "In1": "4 Pt (2 at 2.83 and 2 at 2.87 Å), 2 Au at 2.84 Å and 6 In (4 at 3.29, 1 at 3.30 and 1 at 3.31 Å)", "In2": "2 Pt at 2.77 Å, 2 Au at 2.83 Å and 6 In (1 at 3.14, 4 at 3.24 and 1 at 3.31 Å)", "In3": "2 Au at 2.78 and 2.90 Å, 3 Pt (2 at 2.81 and 1 at 2.85 Å) and 6 In at 3.22 to 3.31 Å"}, "lowest_mixture_of_other_formulas": [{"formula": "PtIn2", "space_group": "Fm-3m", "share_of_atoms": 0.692, "formation_energy_eV_per_atom": -0.608, "structure_is_from": "the Materials Project"}, {"formula": "AuIn", "space_group": "Cmcm", "share_of_atoms": 0.308, "formation_energy_eV_per_atom": -0.28, "structure_is_from": "our own calculations"}], "energy_above_that_mixture_meV_per_atom": 84}, "notes_on_the_results": {"notes": ["No lower state came from starting with parallel spins."]}, "run_times": {"relaxation_and_ground_state": ["The learned potential PET-MAD, first guess at the structure, which DFT may not use (13 atoms): 18 s on 4 vCPUs (AMD EPYC).", "Our DFT code, r²SCAN single point, 4 runs (13 atoms): from 15 s (120 k-points, light settings) to 32 s (120 k-points, spin-polarised, light settings) on 4 vCPUs (Intel Xeon), summing to 94 s.", "Our DFT code, r²SCAN single point (13 atoms, 324 k-points): 13 s on 16 vCPUs (Intel Xeon).", "Our DFT code, r²SCAN relaxation, 2 runs (13 atoms, 5 steps): 15 s (128 k-points) and 32 s (324 k-points) on 16 vCPUs (Intel Xeon).", "Our DFT code, r²SCAN single point with band energies (13 atoms, 144 k-points, bands at 150 k-points): 25 s on 16 vCPUs (Intel Xeon).", "Our DFT code, r²SCAN single point with density of states (13 atoms, 105 k-points, 840-point k-mesh for the density of states): 9 s on 16 vCPUs (AMD EPYC).", "Our DFT code, r²SCAN+SOC single point with density of states (13 atoms, 105 k-points, 840-point k-mesh for the density of states): 29 s on 16 vCPUs (AMD EPYC).", "Together these used 40 vCPU-minutes."]}}